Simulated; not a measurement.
{"formula": "Zr11Ni4Au9", "space_group": "Cmmm", "property": "orbital make-up of the electronic states", "method": {"name": "r²SCAN, with Löwdin's projections of the states", "program": "our DFT code", "known_error": "In our tests on 61 crystals, our DFT code and VASP agreed within 0.05 eV on a centre and 1 point on a share nine times in ten, but another choice of orbitals often changes a share by 10 to 60% of itself, and typically moves a centre by 0.1 eV, or by 0.3 for an early metal's d and 0.7 for a metal's p."}, "notes": ["Our DFT code projects the states on free atoms' orbitals, made orthogonal by Löwdin's method, and our own script averages over energy, so counts and shares are approximate.", "A shell's centre is the mean energy of the middle 80% of its filled states, over all its element's atoms, and its marks are the means around their 10% and 90% points. Its count includes its share of the bonds, so a formally empty shell has one too.", "Energies are from the Fermi level, and states are counted down to −12 eV, or −17 for Zr 4d. A shell may have gaps between its marks, so its centre is a mean and needn't be a level. Weight in a distant band can pull a mark far out, and the centre too.", "Densities of states are of both spins, and are converged to about 5%, except beside narrow peaks and in dips. Those at the Fermi level are averaged over about 0.1 eV, so beside a steep edge they take in its tail.", "The rest of the states lies in shells that aren't named, such as most elements' outer s, or in no orbital, as between the atoms. Most metals' empty p shells aren't projected on, so their neighbours' counts and shares take in part of that weight.", "These states are calculated without spin–orbit coupling, which would split Au 5d.", "The remaining notes are on the crystal's structure and ground state.", "r²SCAN can give a metal moments that are too large, or that the real one lacks, and can choose the wrong order."], "caution": "The crystal's structure or ground state is in some doubt; see the notes after the results.", "values": {"filled_shells": {"Zr 4d": {"electrons_per_atom": 3.1, "centre_eV": -2.38, "lower_mark_eV": -5.9, "upper_mark_eV": -0.4}, "Ni 3d": {"electrons_per_atom": 8.8, "centre_eV": -2.5, "lower_mark_eV": -3.6, "upper_mark_eV": -1.6}, "Au 5d": {"electrons_per_atom": 9.5, "centre_eV": -5.27, "lower_mark_eV": -6.2, "upper_mark_eV": -3.6}}, "states_at_the_fermi_level_per_eV_per_atom": 0.5, "mean_states_per_eV_per_atom_in_ranges_from_the_fermi_level": {"−1.5 to 0 eV": 0.69, "−0.3 to 0 eV": 0.58, "0 to 0.3 eV": 0.64, "0 to 1.5 eV": 0.78}, "shares_at_the_fermi_level_percent": {"Zr 4d": 62, "Ni 3d": 8, "Au 5d": 6, "the rest": 24}, "states_at_the_fermi_level_per_eV_per_atom_of_its_element": {"Zr 4d": 0.68, "Ni 3d": 0.23, "Au 5d": 0.083}}, "structure": {"cell": {"a": 13.203, "b": 20.198, "c": 3.302}, "sites": [["Zr", "2a", 0, 0, 0], ["Zr", "4g", 0.3039, 0, 0], ["Zr", "4i", 0, 0.1651, 0], ["Zr", "4i", 0, 0.3704, 0], ["Zr", "8p", 0.2384, 0.169, 0], ["Ni", "8q", 0.1494, 0.4015, 0.5], ["Au", "2c", 0.5, 0, 0.5], ["Au", "8q", 0.1092, 0.268, 0.5], ["Au", "8q", 0.1467, 0.0709, 0.5]], "relaxed_in": "r²SCAN", "starting_structure": "a calculated one from the Alexandria database"}, "ground_state": {"method": "r²SCAN", "program": "our DFT code", "energy_above_hull_meV_per_atom": 9, "magnetic_order": "antiferromagnetic", "kind_of_order_is_decided_in_this_method": false}, "notes_on_the_results": {"notes": ["Within 1.5 eV of the Fermi level the density of states, per eV and atom and averaged over about 0.1 eV, is highest (1.11) at +0.65 eV. Within 1.5 eV of the Fermi level it is lowest (0.50) at −0.10 eV.", "The remaining notes are on the crystal's structure and ground state.", "The magnetic order is undecided, since the lowest states are too close to rank with confidence."]}, "run_times": {"this_property": ["Our DFT code, r²SCAN single point with density of states (48 atoms, 99 k-points, 360-point k-mesh for the density of states, spin-polarised): 31 min on 16 vCPUs (Intel Xeon)."]}}